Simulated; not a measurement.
{"formula": "LaYMn4Si4", "space_group": "P4/mmm", "property": "altermagnetism and spin splitting", "method": {"name": "r²SCAN", "program": "dft", "known_error": "Its classing of a given order agreed with a second analysis for all 137 antiferromagnets in our tests, so it is as sure as the calculated order and structure."}, "notes": ["These values belong to the calculated collinear order, which may well not be the real one, and another order would have others.", "In the calculated order, spins are opposed in all of the Mn–Mn pairs at 2.89 Å and in none at 4.09 Å. The real crystal's pattern can be another.", "The remaining notes are on the crystal's structure and ground state.", "r²SCAN can give a metal moments that are too large, or that the real one lacks, and can choose the wrong order.", "r²SCAN's large moments on Mn made several metals' volumes over 5% too large in our tests."], "values": {"is_altermagnet": false, "largest_spin_moment_within_a_sphere_μB": 3.39, "best_other_order_less_best_altermagnet_meV_per_magnetic_atom": -52}, "structure": {"cell": {"a": 4.09, "c": 10.56}, "sites": [["La", "1a", 0, 0, 0], ["Y", "1d", 0.5, 0.5, 0.5], ["Mn", "4i", 0, 0.5, 0.2571], ["Si", "2g", 0, 0, 0.3867], ["Si", "2h", 0.5, 0.5, 0.1218]], "relaxed_in": "r²SCAN", "starting_structure": "a calculated one from the Materials Project"}, "ground_state": {"method": "r²SCAN", "program": "dft", "energy_above_hull_meV_per_atom": 4, "magnetic_order": "antiferromagnetic"}, "notes_on_the_results": {"notes": ["It isn't an altermagnet, since a translation takes one spin's atoms to the other's, which makes the two spins' bands the same at every k-point. Of the orders that were searched, the best altermagnet lies 52 meV per Mn higher. That compares the best order of each sort on the structure and k-points of the search's rougher runs, and so leaves out what each gains by relaxing. The two oppose about the same shares of the near pairs of spins, so a list of orders by those shares may show them as one."]}}